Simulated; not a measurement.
{"film": "Ni", "face": "Ni(111)", "precursor": "Ni(Me-amd)2", "co_reactants": ["HCOOH"], "abbreviations": {"HMe-amd": "N,N'-dimethylacetamidine, C4H10N2", "Me-amd": "N,N'-dimethylacetamidinate, C4H9N2"}, "about": "A calculated cycle of thermal atomic layer deposition (ALD), in growth on one face of the film itself, so it says nothing of nucleation on another material. Its values are calculated, and use a measurement only where they say so. The precursor and the process may never have been tried, and volatility wasn't calculated. * marks an adsorbed species, (g) a gas and (s) a solid. Formulas show which atoms are joined, and no multiple bonds.", "caveat": "In rev-vdW-DF2's tests of this slab with Cl, CO and an adatom, a finer k-mesh than the energies' moved an energy of adsorption by up to 0.01 eV (0.8%), a wider cell (where the site was the same) by 0.007 eV (0.4%), and more held layers by 0.01 eV (0.6%), where the percentages are of those energies' mean size. r²SCAN+rVV10 makes the clean slab a stronger magnet than rev-vdW-DF2 does (0.81 μB an atom against 0.65), and can stand apart on it: counted from CH₄ and H₂, it puts a C atom 0.48 eV higher, against at most 0.13 on the pure metals without spin.", "series": ["Thermal ALD on Ni(111) with HCOOH, in which the metal's precursor changes", "Thermal ALD on Ni(111) from Ni(Me-amd)2, in which the co-reactant changes", "Thermal ALD from Ni(Me-amd)2 and HCOOH, in which the film or its face changes"], "conditions": "Ni(Me-amd)2 at 10 Pa for 2 s, then HCOOH at 100 Pa for 10 s, each followed by 5 s in vacuum.", "method": {"slab": "The slab was cut from the crystal at rev-vdW-DF2's lattice (a = 3.497 Å), and is 6.1 Å thick, with its lowest 50% of atoms held. It's a magnet in rev-vdW-DF2, with up to 0.7 μB on an atom, and the learned potentials that proposed its structures take no spin.", "dft": "Plane-wave PAW DFT in our DFT code. Each adsorbed fragment and each step was calculated alone on a slab about 11 to 14 Å wide. Learned potentials proposed poses and paths, and rev-vdW-DF2 gave the structures and the adsorbates' harmonic vibrations. r²SCAN+rVV10, optB88-vdW and RPBE are single points on those. optB88-vdW is close kin to rev-vdW-DF2, so their agreement shows little. RPBE has no dispersion, and can leave a molecule unbound on those structures, which acts as a false barrier to its landing, so its kinetics means little for bulky precursors.", "network": "The steps were listed by rule: the loss of each ligand, the scissions of small fragments, chosen transfers of H and of ligands, and the ways to volatile products. A step outside that list may be faster. A metal complex or silane that any of our cycles doses is taken only in the pose in which it lands, even where a step makes it on the face. Some have a form that is lower by 0.2 to about 2 eV, so such a step can be far too slow. A larger ligand breaks down only by the one or two routes that a rough search with the learned potential PET-MAD found easiest, and takes H in one order. That choice matters: for one Ru precursor, adding other cycles' carbon fragments cut the growth 7 to 600 times, and the precursor's own deposition thousands of times.", "rates": "Harmonic transition-state theory, on the adsorbates' own modes less a saddle's lowest, with those under 50 cm⁻¹ raised to that, and ideal gases with their full entropy. There's no tunnelling, and equivalent paths count once. Diffusion and a molecule's landing in its adsorbed state are assumed to have no barrier. An atom joins or leaves a solid, with no barrier, as a bare adatom. On a flat face a lone one usually lies well above the solid, so the last ligand may leave more easily at a real step or island. A metal atom can also do so with one of the face's O, as at a kink, and in a further run with one halogen. Either can give etching, which may or may not be real. Where DFT's layers of a compound film's own elements, or of Al or Zn, gather into islands, atoms also pass straight between those and the solids, which can speed etching as well as growth, though a step's values are a lone adatom's. Other atoms first have to leave theirs.", "simulation": "Our own mean-field rate equations, with 15 sites a nm² and nothing fitted to measurements, ran from the clean face for up to 100 cycles. Residues can go on building up for thousands, so even a growth that isn't marked as still changing may later fall, or stop. By-products never return, one with a metal, Si or B but no C or H leaves no faster than its vapour pressure in that functional allows (where it isn't also a reactant, and the calculated solids and 100 Pa of O2 can make it up; RPBE's is often many powers of ten above the others', and can give false etching), and the face keeps its structure. In a cycle, residues stay on top and block the face, and a solid that their chemical potentials favour is only noted. The precursor was also run by itself, on the steps that all its cycles on this face share, and once more with its metal's carbides, nitrides, oxides and phosphides free to grow and one atomic layer of the film within reach. Any carbon of its own can also become graphite, with no barrier, in a third such run, and in no other. In those three its own O, and its N except on a nitride, are crowded as its other fragments are. No other solid has a surface of its own, so the model can miss the growth of an oxide that ends a real window. The cycles ended sooner only where they repeated exactly, or were very slow to integrate. Any others are marked as still changing if their deposit varied by over 5% plus 0.005 atoms a nm² in the last 30, unless they swing. A swing's mean can depend on the time steps. Bare foreign adatoms that are under 1e-20 a site name no solid, unless the face also holds islands of them, or bare carbon chains.", "crowding": "A fragment's binding weakens as in DFT's layers of it, or of one with the same two or more atoms other than H, and steeply beyond the densest, which a small cell can make too sharp for a large ligand. Any other, and NH3, is raised by the layer's spreading pressure times its van der Waals footprint, and if it's volatile by at most its binding. Any attraction in DFT's layers is left out, unless single atoms gather into islands. A gas with a calculated vapour pressure counts as volatile above 1e-4 Pa, a sharp switch that can itself start or stop the growth. Only this cycle's own layers lend their curves, so another cycle on this face may crowd the same fragment differently. A molecule that may lie on top of the layer takes almost no room, so one that evaporates slowly can pile up past a layer. A metal complex's saddle is raised as its reactants are, and any other by the mean of its two sides. There are no hydrogen bonds between unlike species, so NH3 and H2O are hindered too much. In 5678 of our rev-vdW-DF2 calculations of a fragment or a saddle in a layer of another, made after this rule was chosen, the mean rise was 0.52 eV, and 0.80 eV by this rule, whose mean error was 0.50 eV (77% of the rises' mean size). 40% of those layers were of O, CO, Cl or F, and 75% on pure metals. A full layer can jam, since a step's products need their whole size in it, which can give a false lack of growth. Growth can be very sensitive to those sizes: making one residue 7% smaller cut one cycle's a hundredfold, and giving fragments that differ only in H their own sizes, in place of one, moved some onsets by over 200 K, in several functionals alike. The model also assumes that H crowds only H, that bare metal atoms crowd only each other, that a co-reactant's own O, N, halogen, Si, B, Al or Zn species crowd only each other (but for O beside a halide or oxide precursor), and that all the rest crowd each other. In DFT's layers those groups do crowd each other. The assumption stands in for a real layer's defects and for reactions on top of it, so the groups' amounts can add up to more than a real face holds. One further run has a single group. Where a layer was calculated in two cells, and its lone fragment binds more strongly in the wider one than in the narrower, that gain is left out, as is any smaller repulsion."}, "checks_against_measurements": ["This model missed our pass mark against published processes (70% of each outcome right, and temperatures within 50 K, better than guessing their median and 75% in order). So did an earlier version, whose cases guided its changes. It ran at its own doses, on flat faces, and is fitted to no case, but wasn't built blind to any. Growth counted, self-limited or not, at any temperature that the paper tried, unless one foreign solid stayed favoured. The figures are rev-vdW-DF2's. Its new cases are too few for a pass. Of 6 processes that grew the metal, it grew it in 3, but all of those are just old cases with one more dose. In 6 that grew an oxide or a nitride, it grew no metal, but nothing else either. For 7 precursors, its temperatures of decomposition were a mean 219 K from the published ones (42% of the absolute temperature; +162 K with its sign), or 120 K (23%; +40 K) if their carbon can become graphite, against 85 K for guessing their median. Many of the published ones are only upper bounds, and one is disputed. On the old cases, which are no test of the changes, it grew the metal in 19 of the 24 that did (RPBE in 4, and rev-vdW-DF2 in 2 if every adsorbate crowds every other), and wrongly in 3 of the 11 that didn't. It was off by 78 K (16%; +58 K) in 18 lowest reported temperatures of growth, against 47 K for guessing, and by 267 K (50%; +255 K) in 8 of decomposition, or 126 K (24%; +37 K) with graphite, against 86 K. Temperatures outside 50 to 650 °C count as those ends, and without graphite 9 of the 15 precursors didn't decompose below 650 °C. Most of the processes that grew the metal burn the ligands of Ru, Rh or Ir, and none confirms the model's growth from a chloride, or of a silicide or an aluminide.", "The model also missed our pass mark on published processes for Co, Cu, Ni, Pt, W and four nitrides, with no silicide or aluminide among them. They were listed beforehand, but the model was then changed after runs on closely related cycles, and a few weren't calculated. In rev-vdW-DF2 it grew the metal in 13 of 15 that did (7 if every adsorbate crowds every other, and 4 in RPBE), though two of those were only a Cu precursor's own decomposition. The count stayed at 13 until more of nitrogen's steps were added, which made it 14, but that came after these results had been seen, so the gain is no test. It grew the metal in just 2 of 12 more that had been set aside as poorer tests. It grew a conducting nitride in 2 of 10 that did, and only from 450 °C. Of 28 that gave an oxide, another nitride or nothing, it wrongly grew the conductor in 11 (4 with that crowding), and nothing in 14. With O₂ or O₃ as the only co-reactant, all 12 processes of Co, Cu, Ni and W really gave oxides, but it gave the metal in 7. It was off by a mean 122 K (23% of the absolute temperature; +89 K with its sign) in 11 lowest reported temperatures of growth, most of all on the nitrides, against 79 K for guessing their median. In 11 temperatures of decomposition, many only bounds and none on Cu or Ni, it was off by 264 K (51%; +264 K), or 135 K (26%; +84 K) with graphite, against 66 K. Those figures count as 650 °C the 2 that didn't grow below that, and the 7 that didn't decompose (1 with graphite).", "Against the tabulated enthalpies of 26 whole reactions of 12 precursors (halides, carbonyls and RuO₄), for each molecule of precursor, the mean absolute error was 1.57 eV (47% of the mean size) in rev-vdW-DF2, 1.59 (47%) in r²SCAN+rVV10, 1.94 (57%) in optB88-vdW and 1.76 (52%) in RPBE. Every one was too far uphill in every method, so the methods' spread doesn't show this error. VASP repeated three of them in all but RPBE, and was a further 0.05 to 0.36 eV uphill (2% to 13% of the error). In rev-vdW-DF2, 93 differences between them of over 0.3 eV (5.1 on average) were 15% off, and 95% had the right sign. So rev-vdW-DF2 missed our pass mark (0.5 eV and 15%). For 3 that burn two precursors' ligands, the mean absolute error was 5.53 eV (8.9% of the mean size) in rev-vdW-DF2, 4.46 (7.1%) in r²SCAN+rVV10, 5.67 (9.1%) in optB88-vdW and 4.88 (7.8%) in RPBE. So rev-vdW-DF2 missed our pass mark (the same).", "Against 15 barriers of small molecules on Ru, Rh, Ir and NiAl, derived from measurements (three are those of functionals that match molecular beams, one of them RPBE), the mean absolute error was 0.41 eV (46% of the mean size) in rev-vdW-DF2, 0.50 (55%) in r²SCAN+rVV10, 0.35 (39%) in optB88-vdW and 0.16 (18%) in RPBE. On average rev-vdW-DF2 put the 7 from the gas 0.56 eV (77%) too low, the 5 splittings on the surface 0.29 eV (31%) too low and the 3 recombinations 0.28 eV (22%) too high. In rev-vdW-DF2, 29 differences between them of over 0.2 eV (0.87 on average) were 58% off, and 86% had the right sign. So rev-vdW-DF2 missed our pass mark (0.2 eV and 25%, with differences under 50% off and 85% right in sign). RPBE met it. Trends between faces are barely tested. No measured case had a halogen, a precursor or a large ligand, or was on Mo or a silicide.", "Against 9 binding energies of H, O and small molecules on Ru, Rh and Ir, derived from measurements, the mean absolute error was 0.33 eV (29% of the mean size) in rev-vdW-DF2, 0.49 (43%) in r²SCAN+rVV10, 0.33 (29%) in optB88-vdW and 0.29 (25%) in RPBE. In rev-vdW-DF2, all of them were too strong. RPBE's error is mostly that of NH₃ and two alkanes, which it binds too weakly or not at all. In rev-vdW-DF2, 7 differences between them of over 0.2 eV (0.61 on average) were 25% off, and 100% had the right sign. So rev-vdW-DF2 missed our pass mark (0.2 eV and 25%, with differences under 50% off and 85% right in sign). Trends between faces are barely tested. No measured case had a halogen, a precursor or a large ligand, or was on Mo or a compound."], "this_network": {"fragments": 81, "steps": {"with a saddle": 132}, "layers": 18}, "how_steps_are_given": "Each functional's list is the reaction energy and the barrier (electronic, in eV), and log10 of the rate constant per second at 200, 300 and 400 °C. All are for the bare face, and count from reactants that lie apart, so crowding changes them. A rate is the constant times each reactant's coverage, and a landing's is for one site at its dose's pressure. The bonds and the prefactor are rev-vdW-DF2's, and the prefactor goes with the electronic barrier at 300 °C. The lists of fastest steps rank only scissions, chosen transfers and desorption, and not additions or most other reverse steps, which may be faster.", "cycle": {"simulation": "rev-vdW-DF2's at 400 °C", "outcome": "self-limited growth", "its last cycle's balance for each Ni atom, to two figures, without traces but with side reactions, which an endless supply of gas can make huge": "Ni(Me-amd)2(g) + 820000 HCOOH(g) → Ni(s) + 820000 CO2(g) + 4 HCN(g) + 1900 CO(g) + 820000 H2(g) + 1900 H2O(g)", "route": "One closed route along that cycle's net flows, for one unit of Ni. Others run beside it, so its net reaction needn't be the balance.", "net": {"reaction": "Ni(Me-amd)2(g) + 4 HCOOH(g) → Ni(s) + 4 HCN(g) + 8 CO(g) + 11 H2(g)", "electronic energy, and free energy at 200, 300 and 400 °C with each gas at 1 bar, in eV": {"rev-vdW-DF2": [16.55, 1.79, -0.67, -3.15], "r²SCAN+rVV10": [18.2, 3.44, 0.98, -1.5], "optB88-vdW": [15.61, 0.85, -1.61, -4.09], "RPBE": [13.91, -0.84, -3.31, -5.78]}, "agreement": "The functionals disagree on the sign at 300 °C, where they differ by up to 4.29 eV, or 261% of its mean size.", "by_other_methods": {"about": "Enthalpy at 298 K, partly from measurement. The gases and the solid's free atoms are in each method, in Gaussians, with rev-vdW-DF2's vibrations. The atoms condense by their elements' measured enthalpies of sublimation (CRC Handbook, 2000), and a compound forms from its elements in rev-vdW-DF2. It has no spin–orbit coupling, whose lowering of a heavy atom would put deposition further downhill. No rate or simulation uses it. Against the tabulated enthalpies of 12 reductions of gaseous halides and oxides by H₂, the mean absolute error was 0.46 eV (20% of the mean size) in ωB97M-V, 0.55 (23%) in ωB97M(2) and 0.35 (15%) in CCSD(T). So ωB97M-V missed our pass mark (0.5 eV and 15%). On the 26 reactions by which the slabs' methods were checked, the mean absolute error was 0.72 eV (21% of the mean size) in ωB97M-V, 0.85 (25%) in ωB97M(2) and 0.32 (9.4%) in CCSD(T). On the 3 that burn ligands, the mean absolute error was 1.68 eV (2.7% of the mean size) in ωB97M-V, 1.68 (2.7%) in ωB97M(2) and 0.32 (2.1%) in CCSD(T) (on the 1 that gave a value). No scored case had Rh or Ir. The double hybrid ωB97M(2) can break down on Ni and Co complexes: it gives 4.0 eV for Ni(CO)4 → Ni + 4 CO, over twice CCSD(T)'s 1.9. No scored case had Co.", "enthalpy_at_25_°C_eV": {"CCSD(T)": 10.53, "ωB97M-V": 11.18, "ωB97M(2)": 11.47}}}, "doses": [{"dose": "Ni(Me-amd)2", "sum": "Ni(Me-amd)2(g) → Ni(s) + 4 HCN(g) + 7 H2(g) + 2 C2*", "steps": [{"step": "Ni(Me-amd)2(g) → Ni(Me-amd)2*", "rev-vdW-DF2": [-3.37, 0.0, 3.7, 3.7, 3.7], "r²SCAN+rVV10": [-3.81, 0.0, 3.7, 3.7, 3.7], "optB88-vdW": [-3.37, 0.0, 3.7, 3.7, 3.7], "RPBE": [0.29, 0.29, -11.0, -10.4, -9.9]}, {"step": "Ni(Me-amd)2* → Ni(CH3NC(CH3)NCH2)(Me-amd)* + H*", "rev-vdW-DF2": [-0.22, 0.6, 8.1, 9.0, 9.6], "r²SCAN+rVV10": [-0.15, 0.65, 7.5, 8.5, 9.2], "optB88-vdW": [-0.14, 0.7, 7.0, 8.1, 8.9], "RPBE": [-0.05, 0.75, 6.5, 7.7, 8.5], "bonds_at_the_saddle": "C–H 1.52 Å", "log10_prefactor": 14.3}, {"step": "Ni(CH3NC(CH3)NCH2)(Me-amd)* → Ni(Me-amd)* + CH3NC(CH3)NCH2*", "note": "Its top is the highest of several saddles.", "rev-vdW-DF2": [0.31, 0.99, 4.6, 6.4, 7.7], "r²SCAN+rVV10": [0.08, 0.76, 7.0, 8.5, 9.5], "optB88-vdW": [0.18, 0.97, 4.9, 6.7, 7.9], "RPBE": [-0.65, 0.55, 9.3, 10.3, 11.1], "bonds_at_the_saddle": "Ni–N 2.63 Å", "log10_prefactor": 15.2}, {"step": "Ni(Me-amd)* → Ni* + Me-amd*", "rev-vdW-DF2": [0.19, 0.41, 8.8, 9.5, 10.0], "r²SCAN+rVV10": [0.18, 0.51, 7.7, 8.6, 9.3], "optB88-vdW": [0.21, 0.4, 8.9, 9.6, 10.1], "RPBE": [0.19, 0.33, 9.6, 10.2, 10.6], "bonds_at_the_saddle": "Ni–N 3.47 Å", "log10_prefactor": 13.1}, {"step": "Me-amd* → CH3NC(CH3)NCH2* + H*", "rev-vdW-DF2": [-0.19, 0.55, 8.7, 9.5, 10.1], "r²SCAN+rVV10": [-0.1, 0.64, 7.8, 8.7, 9.4], "optB88-vdW": [-0.12, 0.65, 7.6, 8.6, 9.3], "RPBE": [-0.04, 0.69, 7.3, 8.3, 9.1], "bonds_at_the_saddle": "C–H 1.52 Å", "log10_prefactor": 14.4}, {"step": "CH3NC(CH3)NCH2* → CH3NC(CH3)NCH* + H*", "times": "2", "rev-vdW-DF2": [-0.09, 0.57, 8.6, 9.4, 10.0], "r²SCAN+rVV10": [-0.03, 0.6, 8.2, 9.1, 9.8], "optB88-vdW": [0.01, 0.68, 7.4, 8.5, 9.2], "RPBE": [0.04, 0.68, 7.4, 8.5, 9.2], "bonds_at_the_saddle": "C–H 1.62 Å", "log10_prefactor": 14.4}, {"step": "CH3NC(CH3)NCH* → CH3NC(CH3)NC* + H*", "times": "2", "rev-vdW-DF2": [-0.38, 0.49, 9.2, 9.9, 10.4], "r²SCAN+rVV10": [-0.22, 0.64, 7.6, 8.6, 9.3], "optB88-vdW": [-0.38, 0.5, 9.0, 9.8, 10.3], "RPBE": [-0.53, 0.31, 11.1, 11.5, 11.7], "bonds_at_the_saddle": "C–H 1.45 Å", "log10_prefactor": 14.2}, {"step": "CH3NC(CH3)NC* → CH2NC(CH3)NC* + H*", "times": "2", "rev-vdW-DF2": [0.06, 0.78, 5.8, 6.9, 7.8], "r²SCAN+rVV10": [0.16, 0.83, 5.2, 6.5, 7.4], "optB88-vdW": [0.13, 0.89, 4.6, 6.0, 6.9], "RPBE": [0.33, 1.03, 3.2, 4.8, 5.9], "bonds_at_the_saddle": "C–H 1.54 Å", "log10_prefactor": 13.8}, {"step": "CH2NC(CH3)NC* → CHNC(CH3)NC* + H*", "times": "2", "rev-vdW-DF2": [-0.18, 0.5, 9.0, 9.7, 10.2], "r²SCAN+rVV10": [-0.24, 0.44, 9.7, 10.3, 10.7], "optB88-vdW": [-0.07, 0.62, 7.7, 8.7, 9.4], "RPBE": [-0.06, 0.67, 7.2, 8.3, 9.0], "bonds_at_the_saddle": "C–H 1.64 Å", "log10_prefactor": 14.1}, {"step": "CHNC(CH3)NC* → CNC(CH3)NC* + H*", "times": "2", "rev-vdW-DF2": [-0.72, 0.18, 13.0, 13.1, 13.1], "r²SCAN+rVV10": [-0.7, 0.17, 13.0, 13.1, 13.1], "optB88-vdW": [-0.7, 0.22, 12.5, 12.8, 12.9], "RPBE": [-0.85, 0.03, 13.0, 13.1, 13.1], "bonds_at_the_saddle": "C–H 1.44 Å", "log10_prefactor": 14.6}, {"step": "CNC(CH3)NC* → CNC(CH2)NC* + H*", "times": "2", "rev-vdW-DF2": [0.64, 1.73, -4.0, -1.2, 0.9], "r²SCAN+rVV10": [0.63, 1.79, -4.7, -1.7, 0.4], "optB88-vdW": [0.65, 1.74, -4.2, -1.3, 0.8], "RPBE": [0.76, 2.08, -7.8, -4.3, -1.8], "bonds_at_the_saddle": "C–H 1.83 Å", "log10_prefactor": 14.0}, {"step": "CNC(CH2)NC* → CH2CNC* + CN*", "times": "2", "rev-vdW-DF2": [0.76, 1.44, -1.5, 1.1, 2.8], "r²SCAN+rVV10": [0.4, 1.38, -0.8, 1.6, 3.3], "optB88-vdW": [0.84, 1.5, -2.1, 0.6, 2.4], "RPBE": [1.3, 1.95, -6.9, -3.4, -0.9], "bonds_at_the_saddle": "C–N 1.92 Å", "log10_prefactor": 13.8}, {"step": "CH2CNC* → CH2C* + CN*", "times": "2", "rev-vdW-DF2": [-0.59, 0.42, 9.3, 10.0, 10.6], "r²SCAN+rVV10": [-0.79, 0.41, 9.4, 10.2, 10.7], "optB88-vdW": [-0.61, 0.4, 9.5, 10.2, 10.7], "RPBE": [-0.59, 0.4, 9.5, 10.3, 10.8], "bonds_at_the_saddle": "N–C 1.84 Å", "log10_prefactor": 13.7}, {"step": "CH2C* → CHC* + H*", "times": "2", "rev-vdW-DF2": [-0.03, 0.84, 5.4, 6.7, 7.6], "r²SCAN+rVV10": [-0.11, 0.75, 6.3, 7.5, 8.3], "optB88-vdW": [0.08, 0.96, 4.1, 5.6, 6.7], "RPBE": [0.16, 1.01, 3.6, 5.2, 6.4], "bonds_at_the_saddle": "C–H 1.34 Å", "log10_prefactor": 14.1}, {"step": "CHC* → C2* + H*", "times": "2", "rev-vdW-DF2": [0.51, 1.3, 1.0, 3.1, 4.7], "r²SCAN+rVV10": [0.42, 1.28, 1.2, 3.3, 4.8], "optB88-vdW": [0.53, 1.35, 0.4, 2.6, 4.2], "RPBE": [0.57, 1.35, 0.4, 2.7, 4.3], "bonds_at_the_saddle": "C–H 1.46 Å", "log10_prefactor": 14.5}, {"step": "CN* + H* → HCN*", "times": "4", "rev-vdW-DF2": [-0.07, 1.0, 3.3, 5.2, 6.5], "r²SCAN+rVV10": [0.06, 1.1, 2.3, 4.3, 5.7], "optB88-vdW": [-0.07, 1.02, 3.1, 5.0, 6.3], "RPBE": [-0.09, 1.0, 3.3, 5.2, 6.5], "bonds_at_the_saddle": "C–H 1.66 Å", "log10_prefactor": 13.9}, {"step": "HCN* → HCN(g)", "times": "4", "rev-vdW-DF2": [1.7, 1.7, -0.9, 2.2, 4.3], "r²SCAN+rVV10": [1.92, 1.92, -3.2, 0.3, 2.7], "optB88-vdW": [1.55, 1.55, 0.7, 3.5, 5.4], "RPBE": [0.83, 0.83, 8.3, 9.8, 10.8], "log10_prefactor": 17.1}, {"step": "2 H* → H2*, with no saddle by assumption", "times": "7", "note": "Many starts of H2* fell apart as they relaxed on the learned potential PET-MAD, so the simulation lets it split and rejoin with no saddle, beside any path that has one. DFT didn't test that.", "reaction_energy_eV": {"rev-vdW-DF2": 0.82, "r²SCAN+rVV10": 0.85, "optB88-vdW": 0.79, "RPBE": 0.76}}, {"step": "H2* → H2(g)", "times": "7", "rev-vdW-DF2": [0.26, 0.26, 11.8, 12.2, 12.4], "r²SCAN+rVV10": [0.35, 0.35, 10.9, 11.4, 11.7], "optB88-vdW": [0.2, 0.2, 12.5, 12.7, 12.9], "RPBE": [0.0, 0.0, 13.0, 13.1, 13.1], "log10_prefactor": 14.4}, {"step": "Ni* → Ni(s)", "reaction_energy_eV": {"rev-vdW-DF2": -1.17, "r²SCAN+rVV10": -1.26, "optB88-vdW": -1.11, "RPBE": -1.05}}]}, {"dose": "HCOOH", "sum": "4 HCOOH(g) + 2 C2* → 8 CO(g) + 4 H2(g)", "steps": [{"step": "HCOOH(g) → HCOOH*", "times": "4", "rev-vdW-DF2": [-0.67, 0.0, 5.1, 5.0, 5.0], "r²SCAN+rVV10": [-0.84, 0.0, 5.1, 5.0, 5.0], "optB88-vdW": [-0.71, 0.0, 5.1, 5.0, 5.0], "RPBE": [-0.05, 0.0, 1.9, 1.9, 2.0]}, {"step": "HCOOH* → COOH* + H*", "times": "4", "rev-vdW-DF2": [-0.4, 0.52, 8.0, 8.8, 9.3], "r²SCAN+rVV10": [-0.5, 0.44, 8.8, 9.4, 9.9], "optB88-vdW": [-0.33, 0.59, 7.2, 8.1, 8.8], "RPBE": [-0.18, 0.72, 5.8, 7.0, 7.8], "bonds_at_the_saddle": "C–H 1.33 Å", "log10_prefactor": 13.3}, {"step": "COOH* → CO* + OH*", "times": "4", "rev-vdW-DF2": [-1.06, 0.46, 9.2, 10.0, 10.5], "r²SCAN+rVV10": [-1.19, 0.44, 9.4, 10.2, 10.7], "optB88-vdW": [-1.07, 0.4, 9.8, 10.4, 10.9], "RPBE": [-0.88, 0.42, 9.5, 10.3, 10.8], "bonds_at_the_saddle": "C–O 1.76 Å", "log10_prefactor": 14.0}, {"step": "OH* → H* + O*", "times": "4", "rev-vdW-DF2": [-0.22, 1.03, 4.0, 5.6, 6.8], "r²SCAN+rVV10": [-0.03, 1.27, 1.5, 3.6, 5.0], "optB88-vdW": [-0.19, 1.09, 3.4, 5.1, 6.3], "RPBE": [-0.18, 1.05, 3.9, 5.5, 6.7], "bonds_at_the_saddle": "O–H 1.32 Å", "log10_prefactor": 14.7}, {"step": "C2* + H* → CHC*", "times": "2", "rev-vdW-DF2": [-0.51, 0.79, 5.5, 6.9, 7.9], "r²SCAN+rVV10": [-0.42, 0.86, 4.7, 6.3, 7.4], "optB88-vdW": [-0.53, 0.82, 5.1, 6.6, 7.6], "RPBE": [-0.57, 0.78, 5.6, 7.0, 7.9], "bonds_at_the_saddle": "C–H 1.46 Å", "log10_prefactor": 13.8}, {"step": "CHC* + H* → C2H2*", "times": "2", "rev-vdW-DF2": [-0.31, 0.82, 5.1, 6.6, 7.7], "r²SCAN+rVV10": [-0.29, 0.84, 4.9, 6.5, 7.6], "optB88-vdW": [-0.34, 0.83, 4.9, 6.5, 7.6], "RPBE": [-0.39, 0.85, 4.8, 6.3, 7.5], "bonds_at_the_saddle": "C–H 1.77 Å", "log10_prefactor": 13.8}, {"step": "C2H2* → 2 CH*", "times": "2", "rev-vdW-DF2": [0.32, 1.07, 2.0, 4.0, 5.3], "r²SCAN+rVV10": [0.52, 1.18, 0.8, 2.9, 4.4], "optB88-vdW": [0.28, 1.07, 2.0, 4.0, 5.3], "RPBE": [0.31, 1.09, 1.8, 3.8, 5.2], "bonds_at_the_saddle": "C–C 1.90 Å", "log10_prefactor": 13.3}, {"step": "CH* + O* → HCO*", "times": "4", "rev-vdW-DF2": [0.52, 1.46, -2.2, 0.5, 2.4], "r²SCAN+rVV10": [0.6, 1.5, -2.7, 0.2, 2.1], "optB88-vdW": [0.49, 1.47, -2.3, 0.4, 2.4], "RPBE": [0.38, 1.47, -2.3, 0.5, 2.4], "bonds_at_the_saddle": "C–O 1.78 Å", "log10_prefactor": 13.4}, {"step": "HCO* → CO* + H*", "times": "4", "rev-vdW-DF2": [-1.26, 0.21, 11.3, 11.7, 11.9], "r²SCAN+rVV10": [-1.22, 0.16, 11.8, 12.1, 12.2], "optB88-vdW": [-1.21, 0.25, 10.9, 11.3, 11.6], "RPBE": [-1.31, 0.22, 11.2, 11.6, 11.8], "bonds_at_the_saddle": "C–H 1.17 Å", "log10_prefactor": 13.5}, {"step": "CO* → CO(g)", "times": "8", "rev-vdW-DF2": [2.01, 2.01, -4.7, -1.1, 1.4], "r²SCAN+rVV10": [2.03, 2.03, -4.9, -1.3, 1.2], "optB88-vdW": [1.93, 1.93, -3.9, -0.4, 2.0], "RPBE": [1.48, 1.48, 1.0, 3.6, 5.4], "log10_prefactor": 16.5}, {"step": "2 H* → H2*", "times": "4", "rev-vdW-DF2": [0.82, 0.89, 5.2, 6.9, 8.1], "r²SCAN+rVV10": [0.85, 0.92, 4.8, 6.6, 7.9], "optB88-vdW": [0.79, 0.89, 5.3, 7.0, 8.2], "RPBE": [0.76, 0.85, 5.8, 7.4, 8.5], "bonds_at_the_saddle": "H–H 1.13 Å", "log10_prefactor": 14.8}, {"step": "H2* → H2(g)", "times": "4", "values": "as above"}]}]}, "competing_reactions": {"fastest_steps_of_each_reactant_and_ligand": {"Ni(Me-amd)2*": [{"step": "Ni(Me-amd)2* → Ni(CH3NC(CH3)NCH2)(Me-amd)* + H*", "values": "as above"}, {"step": "Ni(Me-amd)2* → Ni(Me-amd)* + Me-amd*", "rev-vdW-DF2": [0.27, 0.94, 5.5, 7.3, 8.5], "r²SCAN+rVV10": [0.03, 0.78, 7.2, 8.7, 9.7], "optB88-vdW": [0.16, 0.85, 6.5, 8.1, 9.2], "RPBE": [-0.67, 0.32, 12.1, 12.7, 13.1], "bonds_at_the_saddle": "Ni–N 2.97 Å", "log10_prefactor": 15.6}, {"step": "Ni(Me-amd)2* + H* → Ni(Me-amd)* + HMe-amd*", "note": "Its top is the highest of several saddles.", "rev-vdW-DF2": [0.55, 1.54, -0.5, 2.4, 4.4], "r²SCAN+rVV10": [0.49, 1.59, -1.0, 2.0, 4.0], "optB88-vdW": [0.45, 1.5, -0.1, 2.7, 4.7], "RPBE": [-0.2, 1.07, 4.5, 6.5, 7.9], "bonds_at_the_saddle": "Ni–N 1.96 Å, N–H 1.43 Å", "log10_prefactor": 15.9}, {"step": "Ni(Me-amd)2* → Ni(Me-amd)2(g)", "rev-vdW-DF2": [3.37, 3.37, -11.2, -5.0, -0.6], "r²SCAN+rVV10": [3.81, 3.81, -15.9, -8.9, -4.0], "optB88-vdW": [3.37, 3.37, -11.2, -5.0, -0.7], "RPBE": [-0.29, 0.0, 13.0, 13.1, 13.1], "log10_prefactor": 24.6}], "HCOOH*": [{"step": "HCOOH* → HCOO* + H*", "rev-vdW-DF2": [-0.71, 0.37, 10.8, 11.2, 11.5], "r²SCAN+rVV10": [-1.0, 0.38, 10.8, 11.2, 11.5], "optB88-vdW": [-0.73, 0.38, 10.8, 11.2, 11.5], "RPBE": [-0.52, 0.45, 9.9, 10.5, 10.9], "bonds_at_the_saddle": "O–H 1.48 Å", "log10_prefactor": 14.5}, {"step": "HCOOH* → HCOOH(g)", "rev-vdW-DF2": [0.67, 0.67, 9.7, 10.8, 11.5], "r²SCAN+rVV10": [0.84, 0.84, 7.8, 9.3, 10.2], "optB88-vdW": [0.71, 0.71, 9.2, 10.4, 11.2], "RPBE": [0.05, 0.05, 13.0, 13.1, 13.1], "log10_prefactor": 16.6}, {"step": "Me-amd* + HCOOH* → HMe-amd* + HCOO*", "rev-vdW-DF2": [-0.43, 0.34, 8.3, 8.9, 9.2], "r²SCAN+rVV10": [-0.54, 0.39, 7.7, 8.4, 8.9], "optB88-vdW": [-0.44, 0.34, 8.2, 8.8, 9.2], "RPBE": [-0.05, 0.73, 4.1, 5.4, 6.3], "bonds_at_the_saddle": "O–H 1.02 Å, N–H 1.84 Å", "log10_prefactor": 11.8}], "Me-amd*": [{"step": "Me-amd* → CH3NC(CH3)NCH2* + H*", "values": "as above"}, {"step": "Me-amd* + HCOOH* → HMe-amd* + HCOO*", "values": "as above"}]}, "the_precursor_alone": {"about": "One dose and purge of the precursor on the clean face at 400 °C, in rev-vdW-DF2's simulation.", "gases_given_off_less_taken_up_per_nm2": {"H2(g)": 17, "HCN(g)": 9.5, "Ni(Me-amd)2(g)": -2.4, "C2H2(g)": 0.02}, "left_on_each_nm2": {"C2*": 4.7, "C*": 0.093}, "one_of_its_routes": "Ni(Me-amd)2(g) → Ni(s) + 4 HCN(g) + 7 H2(g) + 2 C2*", "steps": [{"step": "Ni(Me-amd)2(g) → Ni(Me-amd)2*", "values": "as above"}, {"step": "Ni(Me-amd)2* → Ni(CH3NC(CH3)NCH2)(Me-amd)* + H*", "values": "as above"}, {"step": "Ni(CH3NC(CH3)NCH2)(Me-amd)* → Ni(Me-amd)* + CH3NC(CH3)NCH2*", "values": "as above"}, {"step": "Ni(Me-amd)* → Ni* + Me-amd*", "values": "as above"}, {"step": "Me-amd* → CH3NC(CH3)NCH2* + H*", "values": "as above"}, {"step": "CH3NC(CH3)NCH2* → CH3NC(CH3)NCH* + H*", "times": "2", "values": "as above"}, {"step": "CH3NC(CH3)NCH* → CH3NC(CH3)NC* + H*", "times": "2", "values": "as above"}, {"step": "CH3NC(CH3)NC* → CH2NC(CH3)NC* + H*", "times": "2", "values": "as above"}, {"step": "CH2NC(CH3)NC* → CHNC(CH3)NC* + H*", "times": "2", "values": "as above"}, {"step": "CHNC(CH3)NC* → CNC(CH3)NC* + H*", "times": "2", "values": "as above"}, {"step": "CNC(CH3)NC* → CNC(CH2)NC* + H*", "times": "2", "values": "as above"}, {"step": "CNC(CH2)NC* → CH2CNC* + CN*", "times": "2", "values": "as above"}, {"step": "CH2CNC* → CH2C* + CN*", "times": "2", "values": "as above"}, {"step": "CH2C* → CHC* + H*", "times": "2", "values": "as above"}, {"step": "CHC* → C2* + H*", "times": "2", "values": "as above"}, {"step": "CN* + H* → HCN*", "times": "4", "values": "as above"}, {"step": "HCN* → HCN(g)", "times": "4", "values": "as above"}, {"step": "2 H* → H2*, with no saddle by assumption", "times": "7", "values": "as above"}, {"step": "H2* → H2(g)", "times": "7", "values": "as above"}, {"step": "Ni* → Ni(s)", "values": "as above"}]}, "by_thermodynamics": {"about": "Each reactant's most favourable overall reaction by itself or with the film, whatever its rate, among the calculated solids and this network's gases, by rev-vdW-DF2's free energy at 300 °C.", "Ni(Me-amd)2": {"reaction": "Ni(Me-amd)2(g) → Ni(s) + 7/2 C(s) + 2 N2(g) + 9/2 CH4(g)", "electronic energy, and free energy at 200, 300 and 400 °C with each gas at 1 bar, in eV": {"rev-vdW-DF2": [-3.62, -7.42, -8.11, -8.79], "r²SCAN+rVV10": [-3.66, -7.45, -8.15, -8.83], "optB88-vdW": [-3.75, -7.54, -8.24, -8.92], "RPBE": [-4.39, -8.19, -8.88, -9.56]}, "agreement": "The functionals agree on the sign at 300 °C, where they differ by up to 0.77 eV, or 9% of its mean size."}, "HCOOH": {"reaction": "HCOOH(g) → 3/4 CO2(g) + 1/4 CH4(g) + 1/2 H2O(g)", "electronic energy, and free energy at 200, 300 and 400 °C with each gas at 1 bar, in eV": {"rev-vdW-DF2": [-0.48, -0.78, -0.84, -0.9], "r²SCAN+rVV10": [-0.51, -0.81, -0.87, -0.93], "optB88-vdW": [-0.5, -0.8, -0.86, -0.92], "RPBE": [-0.62, -0.92, -0.98, -1.04]}, "agreement": "The functionals agree on the sign at 300 °C, where they differ by up to 0.14 eV, or 16% of its mean size."}}, "decomposition_in_the_gas": {"method": "Single points in Gaussian bases in our DFT code, on PBE0-D3(BJ) structures, for the single steps that a search with the learned potential OrbMol-v2 found likeliest. Saddles have transition-state theory's rates, and bonds that break without one a ceiling, from rejoining at every collision. The rates are for 10 Pa of the vapour in 100 Pa of N2, and are forward ones alone, so less is lost where the products rejoin. Surfaces, chains and routes of several steps aren't counted, and can be far faster. Against 5 measured rates of silanes' and aluminium alkyls' eliminations at high pressure, the rates were off by a mean factor of 18.1 in ωB97M-V, 19.8 in PBE0-D3(BJ) and 86.0 in r²SCAN-D4. As free-energy barriers, in ωB97M-V, 8 differences between them of over 0.2 eV (0.68 on average) were 29% off, and 100% had the right sign. So ωB97M-V missed our pass mark (tenfold, with differences under 50% off and 85% right in sign). No transition metal's rate was checked, nor the slowing at low pressure. These rates aren't in the simulation.", "Ni(Me-amd)2": {"fastest_at_400_°C": "Ni(Me-amd)2 → NiH(Me-amd) + CH3NC(CH3)NCH2", "doubts": ["Some of these results are doubtful; see the notes after them."], "log10 of a ceiling on the calculated channels' forward rate per second at 200, 300 and 400 °C": {"ωB97M-V": [-7.4, -2.3, 1.3], "PBE0-D3(BJ)": [-8.8, -3.4, 0.4], "r²SCAN-D4": [-7.5, -3.5, -0.3], "ωB97M(2)": [-10.5, -4.7, -1.8], "CCSD(T)": [-9.3, -5.1, -1.8]}, "notes_on_the_results": {"doubts": ["The fastest channel, Ni(Me-amd)2 → NiH(Me-amd) + CH3NC(CH3)NCH2, needs a change of spin, so its real rate may be lower by many powers of ten.", "ωB97M-V's energy of Ni(Me-amd)2 → NiH(Me-amd) + CH3NC(CH3)NCH2 is 43 kJ/mol below CCSD(T)'s 326 (both electronic), so the main value is unsure.", "The energy of Ni(Me-amd)2 → NiH(Me-amd) + CH3NC(CH3)NCH2 by ωB97M(2) lies 43 kJ/mol outside the other functionals' 283 to 305 (all electronic). Either side may be wrong."]}}, "HCOOH": {"fastest_at_400_°C": "HCOOH → H2O + CO", "log10 of the calculated channels' forward rate per second at 200, 300 and 400 °C": {"ωB97M-V": [-18.4, -13.1, -9.4], "PBE0-D3(BJ)": [-18.0, -12.8, -9.1], "r²SCAN-D4": [-16.7, -11.7, -8.2], "ωB97M(2)": [-18.3, -13.0, -9.3], "CCSD(T)": [-18.4, -13.1, -9.3]}}}}, "simulated_growth": {"about": "Simulated every 25 °C. Growth is the metal's atoms a nm² in the last cycle, and counts from 0.15. It's unlimited, as in chemical vapour deposition, if it's over 30 or if a dose of the precursor by itself still deposits over a quarter as much after 200 to 1,900 s of it, on the shared steps, which lack any traps or routes that this cycle's add. That deposit may then still be changing, by tenfold or more. What one reactant deposits otherwise is named at about that share, and etching is a net loss of the metal. Such rates assume an endless supply of gas. Self-limited growth needn't be saturated, since the cycle may clear the residues that stop a reactant by itself. A window is where growth is self-limited, the metal's share of the deposit is within 9 at.% of the film's, the precursor doesn't go on depositing with its residues, and no foreign solid is named. One is named only if it's favoured at the end of every dose (in unlimited growth, of the precursor's), among the elements and the incomplete set of compounds, nearly all binary, that were calculated. The face also has to hold over one atom a nm² of each of its foreign elements, even if only in whole ligands, so a solid may be favoured within a window too. Of several, the one that gains most for each of its atoms is named, though another may be more stable. All four functionals put every checked deposition from a halide, a carbonyl or RuO4 too far uphill, by about half of its enthalpy's mean size, so a lack of growth, or etching, may be false even where they agree.", "doubt": "With no Hubbard U, rev-vdW-DF2 forms NiO from its elements with a static energy of -1.50 eV, 40% less in size than r²SCAN+rVV10's -2.51, so it may miss an oxide. The precursor's carbon has no sink in the model's main runs, so any that stays shuts the face, and limits the growth by assumption. A lack of deposition by the precursor alone, or a window's upper end, is therefore no sign that it's stable. In the other limit, if its carbon can also become graphite with no barrier, which may be too easy, the precursor alone first goes on depositing at 300 °C in rev-vdW-DF2. Only bare C atoms and chains become graphite, so any other fragments can jam the face, and delay that by over 100 K.", "rev-vdW-DF2": {"outcomes": {"50 °C": "no growth of Ni", "75 to 275 °C": "no growth of Ni, with solid C favoured", "300 to 350 °C": "self-limited growth, with solid C favoured", "375 to 650 °C": "self-limited growth"}, "°C": [100, 150, 200, 250, 300, 350, 400], "Ni in a cycle": [0, 0, 0, 0.0051, 0.67, 2.0, 3.3], "Ni from the precursor alone, with no sink for its carbon": [0, 0, 0, 0, 0, 0, 0], "Ni from the precursor alone, if its residues can form solids, and its carbon graphite, with no barrier": [0, 0, 0, 0.014, 0.46, 2.5, 13], "C left in broken ligands by its first dose": [12, 12, 12, 12, 11, 7.5, 9.5], "at_275_°C_where_the_cycles_give_no_growth": {"left_on_each_nm2": {"O*": 4.7, "CNC(CH3)NC*": 2.3, "C2*": 0.41, "CHC*": 0.27}, "most_limiting_step": "CNC(CH3)NC* → CNC(CH2)NC* + H*, in the dose and purge of Ni(Me-amd)2. Its barrier on the bare face is 1.73 eV. Made ten times faster both ways, it raises the growth a few cycles later from 0.14 to 0.26, the most of 35 tried that pile up no residue. Over the last 20 of 200 more cycles the mean growth is 0.26 with that haste, and 0.14 without."}}, "r²SCAN+rVV10": {"outcomes": {"50 to 275 °C": "no growth of Ni, with solid C favoured", "300 to 425 °C": "self-limited growth, with solid C favoured", "450 to 650 °C": "self-limited growth"}, "°C": [100, 150, 200, 250, 300, 350, 400], "Ni in a cycle": [0, 0, 0, 0, 0.27, 1.6, 2.4], "Ni from the precursor alone, with no sink for its carbon": [0, 0, 0, 0, 0, 0, 0], "Ni from the precursor alone, if its residues can form solids, and its carbon graphite, with no barrier": [0, 0, 0, 0.0083, 0.18, 1.8, 8.4], "C left in broken ligands by its first dose": [15, 15, 15, 14, 12, 9.0, 9.4], "at_275_°C_where_the_cycles_give_no_growth": {"left_on_each_nm2": {"O*": 4.7, "CNC(CH3)NC*": 3.5, "C2*": 0.21}, "most_limiting_step": "CNC(CH3)NC* → CNC(CH2)NC* + H*, in the dose and purge of Ni(Me-amd)2. Its barrier on the bare face is 1.79 eV. Made ten times faster both ways, it raises the growth a few cycles later from 0.048 to 0.13, the most of 36 tried that pile up no residue. Over the last 20 of 200 more cycles the mean growth is 0.14 with that haste, and 0.048 without."}}, "optB88-vdW": {"outcomes": {"50 to 75 °C": "no growth of Ni", "100 to 275 °C": "no growth of Ni, with solid C favoured", "300 to 350 °C": "self-limited growth, with solid C favoured", "375 to 650 °C": "self-limited growth"}, "°C": [100, 150, 200, 250, 300, 350, 400], "Ni in a cycle": [0, 0, 0, 0, 0.46, 1.8, 3.5], "Ni from the precursor alone, with no sink for its carbon": [0, 0, 0, 0, 0.017, 0, 0], "Ni from the precursor alone, if its residues can form solids, and its carbon graphite, with no barrier": [0, 0, 0, 0.0057, 0.35, 2.0, 8.5], "C left in broken ligands by its first dose": [12, 12, 12, 12, 11, 7.1, 9.4], "at_275_°C_where_the_cycles_give_no_growth": {"left_on_each_nm2": {"O*": 4.8, "CNC(CH3)NC*": 2.8, "CNC(CH2)NC*": 0.12, "C2*": 0.064}, "most_limiting_step": "CNC(CH2)NC* → CH2CNC* + CN*, in the dose and purge of HCOOH. Its barrier on the bare face is 1.50 eV. Made ten times faster both ways, it raises the growth a few cycles later from 0.043 to 0.16, the most of 39 tried that pile up no residue. Over the last 20 of 200 more cycles the mean growth is 0.16 with that haste, and 0.043 without."}}, "RPBE": {"outcomes": {"50 to 650 °C": "no growth of Ni"}, "°C": [100, 150, 200, 250, 300, 350, 400], "Ni in a cycle": [0, 0, 0, 0, 0, 0, 0], "Ni from the precursor alone, with no sink for its carbon": [0, 0, 0, 0, 0, 0, 0], "Ni from the precursor alone, if its residues can form solids, and its carbon graphite, with no barrier": [0, 0, 0, 0, 0, 0, 0], "C left in broken ligands by its first dose": [0, 0, 0, 0, 0, 0, 0], "at_400_°C_where_the_cycles_give_no_growth": {"left_on_each_nm2": {"O*": 4.1}}}, "rev-vdW-DF2, if every adsorbate crowds every other": {"50 °C": "no growth of Ni", "75 to 275 °C": "no growth of Ni, with solid C favoured", "300 to 325 °C": "self-limited growth, with solid C favoured", "350 to 650 °C": "self-limited growth"}}, "one_simulated_cycle": {"about": "Cycle 3 of rev-vdW-DF2's simulation at 400 °C, on each nm². Only the largest amounts are given.", "doses": [{"dose": "Ni(Me-amd)2", "gases_given_off_less_taken_up": {"H2(g)": 23, "HCN(g)": 13, "CO(g)": 3.6, "Ni(Me-amd)2(g)": -3.3, "C2H2(g)": 0.025, "CO2(g)": 0.0086, "H2O(g)": 0.0053}, "left_after_its_purge": {"C2*": 4.7, "C*": 0.093}}, {"dose": "HCOOH", "gases_given_off_less_taken_up": {"HCOOH(g)": -2700000, "H2(g)": 2700000, "CO2(g)": 2700000, "CO(g)": 6200, "H2O(g)": 6200, "C2H4(g)": 0.043, "C2H2(g)": 0.015}, "left_after_its_purge": {"O*": 3.6}}]}, "simulated_window_up_to_400_°C": {"rev-vdW-DF2": "375 to 400 °C", "r²SCAN+rVV10": "none", "optB88-vdW": "375 to 400 °C", "RPBE": "none", "agreement": "The functionals disagree on whether there is one.", "rev-vdW-DF2, if every adsorbate crowds every other": "350 to 400 °C", "what the precursor's own deposition leaves of each window if its carbon can also become graphite with no barrier": {"rev-vdW-DF2": "none", "optB88-vdW": "none"}, "caveat": "Within rev-vdW-DF2's window, a long dose of the precursor by itself favours solid C. It might go on decomposing on that solid, which the model can't show, so a real window may end far lower.", "solids_within_a_cycle": "At 400 °C rev-vdW-DF2 favours solid C after Ni(Me-amd)2, by 1.02 eV an atom. The model keeps such atoms on top, for another dose to remove, so a real film may be less pure, or that solid.", "self-limited growth, without the window's other conditions": {"rev-vdW-DF2": "300 to 400 °C", "r²SCAN+rVV10": "300 to 400 °C", "optB88-vdW": "300 to 400 °C", "RPBE": "none"}}}